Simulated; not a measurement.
{"formula": "RuC4O4F6", "space_group": "P-1", "property": "lattice thermal conductivity", "of": {"temperature_K": 300}, "method": {"name": "the phonons' Boltzmann equation with three-phonon, four-phonon and isotope scattering but none by spins, and wave-like tunnelling between branches, on forces from r²SCAN+rVV10", "program": "The DFT code, phono3py 4.13 and FourPhonon 1.3, with our own scripts for the force constants", "known_error": "Our test against measurement left out runs that failed such a check."}, "notes": ["The forces are those of the ferromagnetic state that was calculated, at 0 K. Heat that the spins carry is left out, and so is their scattering of phonons. That scattering would lower the lattice's part, above all where the spins are disordered. In our test at 300 K, MnF₂, MnO and MnTe, and NiO and Fe₂O₃ with a U, came out at 0.7 to 1.4 times their measured conductivities, but Cr₂O₃ at 3.4 times.", "An element's sites are numbered in the order in which the structure lists them.", "Wavevectors q are in the reciprocal axes of the conventional cell.", "The remaining notes are on the crystal's structure and ground state.", "Without a U, the gap in r²SCAN+rVV10 of a compound with moments on an open d shell can be several times too narrow.", "r²SCAN+rVV10 can choose the wrong magnetic order, or give one to a crystal that really has none."], "caution": "Some of these results are doubtful; see the notes after them.", "structure": {"cell": {"a": 5.248, "b": 8.659, "c": 8.179, "alpha": 86.96, "beta": 80.61, "gamma": 85.16}, "sites": [["Ru", "2i", 0.1741, 0.4637, 0.0618], ["C", "2i", 0.0431, 0.2309, 0.8628], ["C", "2i", 0.0551, 0.0721, 0.7843], ["C", "2i", 0.299, 0.6242, 0.7425], ["C", "2i", 0.4776, 0.7018, 0.599], ["O", "2i", 0.0624, 0.6303, 0.7385], ["O", "2i", 0.1377, 0.674, 0.1704], ["O", "2i", 0.2119, 0.2527, 0.9498], ["O", "2i", 0.4101, 0.562, 0.8593], ["F", "2i", 0.1813, 0.9731, 0.2125], ["F", "2i", 0.1711, 0.0815, 0.626], ["F", "2i", 0.1913, 0.9631, 0.864], ["F", "2i", 0.348, 0.7602, 0.4811], ["F", "2i", 0.3319, 0.4007, 0.4682], ["F", "2i", 0.4118, 0.1855, 0.3403]], "relaxed_in": "r²SCAN+rVV10", "starting_structure": "a measured one from the Crystallography Open Database"}, "values": {}, "ground_state": {"method": "r²SCAN+rVV10", "program": "dft", "energy_above_hull_meV_per_atom": 134, "magnetic_order": "ferromagnetic", "kind_of_order_is_decided_in_this_method": false}, "notes_on_the_results": {"notes": ["The conductivity isn't settled, since the fitted force constants miss the harmonic forces by 8.2%, where the limit is 5%. That is a failure of the fit, which in a magnet or a metal can come of the electrons changing their state as the atoms move.", "The calculation gives its phonons a mean width of 22.7% of their frequencies, counting none as over 100%, which is too wide for the method, whose limit is 8%. That width may be the method's error, since the crystal has stiff bonds, with phonons up to 1648 cm⁻¹, and where such bonds swing, as in a molecular ion, this method can overstate four-phonon scattering. Without four-phonon scattering, whose calculated rates are unsure once they are so high, the mean width would be 5.5%. Much of the heat would pass by tunnelling between modes, which this method overestimates in a crystal of weakly bound layers, chains or molecules. The solution itself came to 0.75 W/(m K), as a mean over directions. That and the figures below may be far off, and count as no values. In our tests, crystals that were too anharmonic mostly came out at 0.4 to 0.9 times their measured conductivities, but CuI at 4 times. The force constants were fitted to the forces in 142 randomly displaced supercells, with Born charges found by perturbation theory with PBEsol+U, on the crystal as relaxed in that, with a U of 3.5 eV on Ru.", "By direction, the solution came to 0.86 W/(m K) along a, 0.70 along b and 0.70 along c, and its principal values are 0.67, 0.70 and 0.87. The lowest lies 16° from the normal to a and b. The lowest isn't settled, since much of it is tunnelling between modes, which this method overestimates across weakly bound layers or chains. The middle principal value, 0.70, may be too high, since 91% of it is tunnelling between modes, which this method overestimates across weakly bound chains or molecules.", "The heat capacity is 2.03 MJ/(m³ K). In displacements as large as classical thermal motion's, the cubic forces are 12% of the harmonic ones. The strongest bonds set that figure, which says little of a loosely held atom. Over all the modes, most of which carry little heat, the phonons' widths are on average 22.7% of their frequencies, and would be 5.5% without four-phonon scattering. Four-phonon collisions make 40% of the scattering of those that carry the heat.", "Half of the heat is carried by phonons below 40 cm⁻¹, and nine tenths below 371, in a spectrum that reaches 1648 and whose widest gap runs from 894 to 1131. Half is carried by free paths of over 0.58 nm, in modes that hold 2.1% of the heat capacity. Half is carried by phonons that are faster than 1.1 km/s, and half by those that live longer than 0.86 ps. These medians follow whichever modes still carry the heat, so more scattering can raise them.", "By frequency, in steps of 100 cm⁻¹ from zero, the shares of the heat are 63, 14, 9, 6, 0 and 4%, with 4% above 600. By branch, counted from the lowest at each wavevector, the first 6 carry 12, 27, 8, 7, 0 and 1%, and the other 84 together 44%.", "These are the 8 modes with the largest shares of the heat on this mesh of 175 wavevectors, each with its number of equivalent wavevectors, its frequency, speed and lifetime, and their joint share: branch 2 at q = (1/7, 0, 1/5), ×2, 21 cm⁻¹, 2.1 km/s, 3.6 ps, 5.7%; branch 3 at q = (0, 1/5, 0), ×2, 25 cm⁻¹, 3.1 km/s, 1.5 ps, 4.5%; branch 2 at q = (0, 1/5, −1/5), ×2, 19 cm⁻¹, 2.1 km/s, 2.1 ps, 2.9%; branch 4 at q = (1/7, 0, 1/5), ×2, 40 cm⁻¹, 2.6 km/s, 0.99 ps, 2.5%; branch 2 at q = (1/7, 0, 0), ×2, 19 cm⁻¹, 2.0 km/s, 1.4 ps, 2.4%; branch 1 at q = (0, 1/5, 0), ×2, 12 cm⁻¹, 2.0 km/s, 1.3 ps, 1.6%; branch 1 at q = (1/7, 0, 0), ×2, 14 cm⁻¹, 2.1 km/s, 0.93 ps, 1.6%; branch 2 at q = (1/7, −1/5, 1/5), ×2, 25 cm⁻¹, 1.7 km/s, 1.7 ps, 1.4%. The modes nearest Γ also stand for the longer waves that the mesh misses, so their shares, and those of the lowest frequencies, depend on the mesh. The four-phonon rates are sampled at random, so the lifetime and share of a mode that is scattered mostly that way can be far off.", "It would be 15% higher without four-phonon scattering, the same with one isotope of each element, and the same by relaxation times, which treat every collision as resisting the flow. Tunnelling between modes gives 91% of it, or 0.68 W/(m K), which is left out of the shares of the heat above. In grains of 100 nm, whose walls scatter every phonon, it is 0.75 W/(m K), or 100% as much. That includes 0.68 W/(m K) of tunnelling, which was calculated again with the walls' scattering added to the modes' widths. Of the heat in those grains, tunnelling aside, half is carried below 41 cm⁻¹ and nine tenths below 372, and the lowest three branches carry 46%. Tunnelling isn't calculated again for the mean values without four-phonon scattering and with one isotope of each element, but is held at 0.68 W/(m K).", "By the fitted force constants, the lowest optical mode at Γ is 35 cm⁻¹, with 80% of its kinetic energy on F (46% on F2 and 22% on F1) and 11% on C; and the lowest mode of the waves that double the cell, at q = (0, 1/2, 1/2), is 18 cm⁻¹, with 41% of its kinetic energy on F (12% on F2 and 12% on F4), 31% on Ru and 18% on O. Under 40 cm⁻¹ the fit can be off by tens of cm⁻¹, and can hide a weak instability. A mode can be low because its atoms are heavy, so these shares needn't show which atom is held most loosely.", "At 300 K its phonons are strongly damped. Heat then also shifts their frequencies, which is left out, and can change the value by a third or more. The widths and the four-phonon share may be too high, and the conductivity too low, since the crystal has stiff bonds, with phonons up to 1648 cm⁻¹, and where such bonds swing, as in a molecular ion, this method can overstate four-phonon scattering.", "In its harmonic spectrum, by frozen waves, a mode at Γ or on the zone's boundary is too soft, beside the calculation's noise, to be sure of its frequency or that it's real.", "The remaining notes are on the crystal's structure and ground state.", "The crystal's relaxation moved far from the starting structure.", "Its volume ends 9% smaller and its cell's c ends 10% shorter than in the measured structure from which it began. The calculation leaves out thermal and zero-point expansion.", "The magnetic order is undecided, since the lowest states are too close to rank with confidence.", "The ground state leaves out spin–orbit coupling, which is strong on Ru, and can change or remove the moments, and with them the order and any gap."]}, "run_times": {"this_property": ["Drawing of randomly displaced supercells: 6 s on 4 vCPUs (Intel Xeon).", "r²SCAN+rVV10 single point, 146 runs (spin-polarised): from 16 s (90 atoms, 4 k-points) to 2.3 min (150 atoms, 2×2×2 k-mesh) on 16 vCPUs (AMD EPYC), summing to 1.8 h.", "PBEsol+U single point, 4 runs (30 atoms, spin-polarised): from 9 s to 20 s (both of those: 32 k-points) on 16 vCPUs (AMD EPYC), summing to 64 s.", "PBEsol+U search for the lowest filling of the orbitals, 2 runs (30 atoms, 8 k-points, spin-polarised, light settings): 5.0 to 7.0 min each on 4 vCPUs (AMD EPYC).", "PBEsol+U relaxation, 4 runs (30 atoms, spin-polarised): from 21 s (24 k-points, 2 steps) to 2.1 min (32 k-points, 16 steps) on 16 vCPUs (AMD EPYC), summing to 3.8 min.", "PBEsol+U single point with band energies, 2 runs (30 atoms, 84 k-points, spin-polarised): 78 s (bands at 52 k-points) and 99 s (bands at 111 k-points) on 16 vCPUs (AMD EPYC).", "PBEsol+U DFPT permittivity and Born charges with their ground state (30 atoms, 36 k-points, 96-point k-mesh for the field's response in a reduced basis, spin-polarised): 8.3 min on 16 vCPUs (AMD EPYC).", "phono3py and FourPhonon, phonon Boltzmann transport with three-phonon scattering and randomly sampled four-phonon processes, after a fit of force constants to given forces (30 atoms, 175 three-phonon q-points): 25 min on 32 vCPUs (AMD EPYC).", "Together these used 47 vCPU-hours."]}}